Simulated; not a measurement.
{"series": "Selective deposition: Cu(dmap)₂ [bis(1-dimethylamino-2-propoxo)copper] on a layer of BuSH [butanethiol] on each surface", "what_changes": "the surface", "about": "These values are gathered from the members' own records, and the series may have further members that aren't given here. A pair of members is compared in the methods that have both. The methods disagree on it if two put it in opposite orders, each by more than any stated margin, and it's otherwise too close to tell if one is within that margin. Signs are counted likewise. A percentage is null where the mean size is within the margin. Agreement between methods doesn't show that they're right.", "quantities": [{"quantity": "the whole precursor's adsorption energy on the full layer, in eV", "methods_and_checks": ["Plane-wave PAW DFT on slabs in the DFT code. Learned potentials proposed the structures, r²SCAN+rVV10 converged them, and any other method is a single point on those. Energies have no zero-point terms. Each member has the fastest of its searched reactions, by transition-state theory at 250 °C and 10 Pa, so the sort can change along the series. A product can fall back until its by-product leaves, or until a further step uses it up, which is assumed to take a second. An H atom that splits off an arriving molecule on a metal is assumed not to return. The layer is one packing in a small periodic cell, on an ideal slab, and a missing molecule repeats in every cell. A real layer has a range of gaps, and boundaries and dirt, and can spread aside to make room. A co-reactant can also change it, as by hydrolysing a silane's remaining ligands. So these numbers don't say whether a real film grows. No barrier in a layer has been checked against a measurement. Forty cases on layers were searched again, from another seed and with twice the effort. In r²SCAN+rVV10, 76 bound states moved by 0.06 eV on average (5% of the binding), and three were lower by 0.2 to 0.9 eV. 126 reactions' tops moved by 0.15 eV (13% of their mean distance from the gas's level): 12 were lower by 0.2 to 1.3 eV, and 14 higher by 0.2 to 1.0. So the fastest rate at 250 °C moved over a hundredfold on 17 of 75 faces. Both searches share their potentials and their rules for sites, and can miss the same path. These are calculated steps on ideal slabs, and no forecast of whether or where a film grows, even where the methods agree. A rule that we built on such steps called 22 of 50 published cases of selective deposition rightly (44%), where always saying “no selectivity” gets 25."], "members": [{"member": "bare TiN(100)", "r²SCAN+rVV10": -0.6, "rev-vdW-DF2": -0.51, "optB88-vdW": -0.83}]}, {"quantity": "the energy of the fastest reaction's top on the full layer, from the reactants, in eV"}, {"quantity": "the whole precursor's adsorption energy on the layer with one molecule missing, in eV", "methods_and_checks": ["Plane-wave PAW DFT on slabs in the DFT code. Learned potentials proposed the structures, r²SCAN+rVV10 converged them, and any other method is a single point on those. Energies have no zero-point terms. Each member has the fastest of its searched reactions, by transition-state theory at 250 °C and 10 Pa, so the sort can change along the series. A product can fall back until its by-product leaves, or until a further step uses it up, which is assumed to take a second. An H atom that splits off an arriving molecule on a metal is assumed not to return. The layer is one packing in a small periodic cell, on an ideal slab, and a missing molecule repeats in every cell. A real layer has a range of gaps, and boundaries and dirt, and can spread aside to make room. A co-reactant can also change it, as by hydrolysing a silane's remaining ligands. So these numbers don't say whether a real film grows. No barrier in a layer has been checked against a measurement. Forty cases on layers were searched again, from another seed and with twice the effort. In r²SCAN+rVV10, 76 bound states moved by 0.06 eV on average (5% of the binding), and three were lower by 0.2 to 0.9 eV. 126 reactions' tops moved by 0.15 eV (13% of their mean distance from the gas's level): 12 were lower by 0.2 to 1.3 eV, and 14 higher by 0.2 to 1.0. So the fastest rate at 250 °C moved over a hundredfold on 17 of 75 faces. Both searches share their potentials and their rules for sites, and can miss the same path. These are calculated steps on ideal slabs, and no forecast of whether or where a film grows, even where the methods agree. A rule that we built on such steps called 22 of 50 published cases of selective deposition rightly (44%), where always saying “no selectivity” gets 25."], "members": [{"member": "bare TiN(100)", "r²SCAN+rVV10": -0.62, "rev-vdW-DF2": -0.55, "optB88-vdW": -0.87}]}, {"quantity": "the energy of the fastest reaction's top on the layer with one molecule missing, from the reactants, in eV"}]}